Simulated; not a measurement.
{"fragment": "AlH(CH2CHCH2)", "formula": "AlC3H6", "face": "RhAl(110)", "about": "Part of a network of reactions for the thermal atomic layer deposition of RhAl on itself. The slab was cut from the crystal at rev-vdW-DF2's lattice (a = 2.990 Å), and is 6.4 Å thick, with its lowest 50% of atoms held and Al and Rh outermost. In rev-vdW-DF2 it had the lowest surface energy of 8 endings of 5 low-index faces that aren't polar, each in its smallest cell, at chemical potentials midway between those of the film's equilibria with its two neighbouring solids. In rev-vdW-DF2's tests of this slab with Cl, CO and an adatom, a finer k-mesh than the energies' moved an energy of adsorption by up to 0.04 eV (2.3%), a wider cell (where the site was the same) by 0.009 eV (0.5%), and more held layers by 0.06 eV (3.7%), where the percentages are of those energies' mean size.", "method": "Plane-wave PAW DFT. rev-vdW-DF2 made the structures and vibrations, from starts that learned potentials proposed, and r²SCAN+rVV10, optB88-vdW and RPBE are single points on those structures. optB88-vdW is close kin to rev-vdW-DF2, so their agreement shows little, and RPBE has no dispersion, so it binds large fragments too weakly. A star marks what is adsorbed. Each fragment is alone in its cell on a clean face, where a film that grows is crowded and rough. Energies are electronic, with no zero-point energy unless they say so. The slab is Al32Rh32, with its lowest 32 atoms held, in a cell of 1.01 nm² by 25 Å, with a dipole correction. Its k-mesh is 2×2 shifted for structures and 3×3 for energies, which are extrapolated from a Gaussian smearing of 0.2 eV. Each energy had a search for lower electronic states. rev-vdW-DF2's also tested for a magnet, and the other methods have spin only where it found one. Free molecules and solids were relaxed in rev-vdW-DF2 too, in cells and meshes of their own, and each method has one cutoff for them and the slab. Atoms count as bonded within 1.22 times the sum of their covalent radii plus 0.1 Å, and hollows of different stacking aren't told apart. Wavenumbers are with the slab held still, so by the reduced mass the stretch of a bond to one of its atoms is too low, by up to about half where that atom is much the lighter.", "search": "The learned potential PET-MAD relaxed 112 starts, which were made by docking it at random sites. It then tried 64 changes to the lowest. Another learned potential relaxed 144 more starts. DFT relaxed 4 of the proposed structures.", "known_errors": ["Against 9 binding energies of H, O and small molecules on Ru, Rh and Ir, derived from measurements, the mean absolute error was 0.33 eV (29% of the mean size) in rev-vdW-DF2, 0.49 (43%) in r²SCAN+rVV10, 0.33 (29%) in optB88-vdW and 0.29 (25%) in RPBE. In rev-vdW-DF2, all of them were too strong. RPBE's error is mostly that of NH₃ and two alkanes, which it binds too weakly or not at all. In rev-vdW-DF2, 7 differences between them of over 0.2 eV (0.61 on average) were 25% off, and 100% had the right sign. So rev-vdW-DF2 missed our pass mark (0.2 eV and 25%, with differences under 50% off and 85% right in sign). Trends between faces are barely tested. No measured case had a halogen, a precursor or a large ligand, or was on Mo or a compound.", "In all 26 whole reactions that were checked against tabulated enthalpies (of metal halides, carbonyls and RuO₄), all four methods put the way from the gaseous precursor to the film too far uphill, by a mean 1.6 to 1.9 eV a molecule (47% to 57% of the mean size). Their spread doesn't show this error, and how it's shared among the steps is unknown.", "A random 75 early fragments were searched again, about three times as hard and from another seed. In rev-vdW-DF2 that found a state over 0.1 eV lower (3% of a mean formation energy) in 6 of them, by at most 0.8 eV. The larger ones among them had had about 50 to 65 starts on PET-MAD, where later ones have 112."], "first_starts_that_became_something_else_on_PET-MAD": {"Al(CH2CHCH2)* + H*": 18}, "formation_energy_eV": {"reaction": "Al(solid) + 3 CH4(g) → AlH(CH2CHCH2)* + 3 H2(g)", "rev-vdW-DF2": 1.22, "r²SCAN+rVV10": 1.33, "optB88-vdW": 1.13, "RPBE": 2.16, "range": "1.03 eV, 71% of their mean size (0.20 eV without RPBE)", "signs": "agree"}, "in_rev-vdW-DF2": {"bonded": "Al to 2 Al and 2 Rh; H to 1 Rh", "bonds_to_the_slab_Å": {"Al1–Rh(s)": [2.4, 2.49], "Al1–Al(s)": [2.91, 2.92], "H10–Rh(s)": [1.65]}, "own_bonds_Å": {"Al1–C2": 1.99, "Al1–C5": 2.52, "C2–C5": 1.48, "C5–C7": 1.35, "Al1–H10": 2.02}, "bader_charge_e": 0.86, "bader_charges_e": {"Al1": 1.84, "C2": -0.63, "C5": -0.09, "C7": -0.1}, "work_function_eV": {"clean": 5.05, "with_it": 4.52}, "d_band_centre_of_the_bonded_atoms_when_clean_eV": -1.61, "largest_move_of_a_slab_atom_Å": 0.18, "wavenumbers_cm-1": "44 51 86 98 153 184 221 251 288 408 572 594 659 703 859 918 954 969 992 1164 1278 1382 1412 1571 1738 2980 3028 3036 3057 3132", "poses_and_their_eV_above_it_on_the_structures_mesh": [["Al to 2 Al and 2 Rh; H to 1 Rh", 0.0], ["Al to 2 Al and 2 Rh; H to 1 Rh", 0.02]], "structure_Å": "Al1 0.00 0.00 1.87; C2 -0.30 0.21 3.82; H3 -0.12 -0.69 4.42; H4 0.30 1.06 4.18; C5 -1.73 0.53 3.62; H6 -2.43 -0.31 3.69; C7 -2.22 1.73 3.22; H8 -1.59 2.61 3.13; H9 -3.29 1.87 3.03; H10 -1.18 -1.62 1.59; Al(s) -1.86 1.20 -0.03; Al(s) 1.72 -1.33 -0.07; Rh(s) -0.96 -1.32 -0.01; Rh(s) 0.76 1.12 -0.12"}, "run_times": ["a search for a fragment's poses with the learned potential PET-MAD (74 atoms): 387 s on 16 vCPUs (AMD EPYC).", "relaxations with a learned potential, and not DFT (74 atoms): 31 s on one shared H100.", "rev-vdW-DF2 relaxation of a slab, 5 runs (64 to 74 atoms): 21 to 386 s each on 16 vCPUs (AMD EPYC, Intel Xeon).", "rev-vdW-DF2 single point on a slab, with a search for lower electronic states, 3 runs (64 to 74 atoms): 12 to 665 s each on 16 vCPUs (AMD EPYC, Intel Xeon).", "r²SCAN+rVV10 single point on a slab, with a search for lower electronic states, 2 runs (64 to 74 atoms): 72 to 92 s each on 16 vCPUs (AMD EPYC).", "optB88-vdW single point on a slab, with a search for lower electronic states, 2 runs (64 to 74 atoms): 21 to 40 s each on 16 vCPUs (AMD EPYC).", "RPBE single point on a slab, with a search for lower electronic states, 2 runs (64 to 74 atoms): 18 to 41 s each on 16 vCPUs (AMD EPYC, Intel Xeon).", "rev-vdW-DF2 force constants of an adsorbate by finite differences in the DFT code, 2 runs (74 atoms): 466 to 1,043 s each on 16 vCPUs (Intel Xeon)."]}